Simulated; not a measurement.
{"formula": "BaAuH2", "space_group": "P2_1/c", "property": "orbital make-up of the electronic states", "method": {"name": "r²SCAN, with Löwdin's projections of the states", "program": "our DFT code", "known_error": "In our tests on 61 crystals, our DFT code and VASP agreed within 0.05 eV on a centre and 1 point on a share nine times in ten, but another choice of orbitals often changes a share by 10 to 60% of itself, and typically moves a centre by 0.1 eV, or by 0.3 for an early metal's d and 0.7 for a metal's p."}, "notes": ["Our DFT code projects the states on free atoms' orbitals, made orthogonal by Löwdin's method, and our own script averages over energy, so counts and shares are approximate.", "A shell's centre is the mean energy of the middle 80% of its filled states, over all its element's atoms, and its marks are the means around their 10% and 90% points. Its count includes its share of the bonds, so a formally empty shell has one too.", "Energies are from the valence-band top, and states are counted down to −12 eV, or −17 for Ba 5p. A shell may have gaps between its marks, so its centre is a mean and needn't be a level. Weight in a distant band can pull a mark far out, and the centre too.", "The shares of the highest filled and the lowest empty state are means over any states that are degenerate with them. Those within 0.3 eV can differ, since a flatter band nearby can outweigh that state.", "The rest of the states lies in shells that aren't named, such as most elements' outer s, or in no orbital, as between the atoms. Most metals' empty p shells aren't projected on, so their neighbours' counts and shares take in part of that weight.", "The empty d shell of Ba is projected on for the shares, and not for the counts.", "The d shell of Ba is wide enough to take in part of the neighbours' states, so its weight in the filled states can be too high.", "These states are calculated without spin–orbit coupling, which would split Au 5d and Ba 5p.", "The remaining notes are on the crystal's structure and ground state.", "The gap in r²SCAN is typically 20 to 30% too narrow, by our tests."], "structure": {"cell": {"a": 4.93, "b": 7.187, "c": 8.388, "beta": 91.94}, "sites": [["Ba", "4e", 0.2342, 0.1369, 0.1636], ["Au", "4e", 0.3044, 0.6094, 0.045], ["H", "4e", 0.0749, 0.7332, 0.5996], ["H", "4e", 0.2817, 0.036, 0.8407]], "relaxed_in": "r²SCAN", "starting_structure": "a calculated one from the Alexandria database"}, "values": {"filled_shells": {"Ba 5p": {"electrons_per_atom": 6.0, "centre_eV": -12.63, "lower_mark_eV": -12.9, "upper_mark_eV": -12.1}, "Au 5d": {"electrons_per_atom": 9.7, "centre_eV": -3.48, "lower_mark_eV": -5.0, "upper_mark_eV": -2.5}, "H 1s": {"electrons_per_atom": 1.5, "centre_eV": -2.46, "lower_mark_eV": -5.9, "upper_mark_eV": -0.6}}, "shares_within_0.3_eV_of_the_valence_band_top_percent": {"H 1s": 60, "Au 5d": 13, "Ba 5d": 12, "the rest": 15}, "shares_within_0.3_eV_of_the_conduction_band_bottom_percent": {"Ba 5d": 57, "H 1s": 6, "Au 5d": 4, "the rest": 34}, "shares_of_the_highest_filled_state_percent": {"H 1s": 75, "Au 5d": 11, "Ba 5d": 1, "the rest": 13}, "shares_of_the_lowest_empty_state_percent": {"Ba 5d": 57, "H 1s": 5, "Au 5d": 5, "the rest": 32}}, "ground_state": {"method": "r²SCAN", "program": "our DFT code", "energy_above_hull_meV_per_atom": 15, "magnetic_order": "none"}, "notes_on_the_results": {"notes": ["The highest energy at which Ba 5p holds most of the states is −12.36 eV, and the next band begins 5.35 eV above that."]}, "run_times": {"this_property": ["Our DFT code, r²SCAN single point with density of states, 2 runs (16 atoms, 60 k-points, 616-point k-mesh for the density of states): 36 to 63 s each on 16 vCPUs (Intel Xeon).", "Of these, the runs added for the analysis of the shells (methods run: r²SCAN) used 17 vCPU-minutes.", "Of these, the runs added for the analysis of the band edges (methods run: r²SCAN) used 9.6 vCPU-minutes.", "A calculation may also rest on runs that weren't added for it."]}}